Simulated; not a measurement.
{"formula": "AuBi2Te", "space_group": "R-3m", "property": "plasma frequency and Fermi velocity", "method": {"name": "r²SCAN+rVV10", "program": "The DFT code and BoltzTraP2 26.3.1", "known_error": "In our tests on 28 metals, its plasma frequencies missed the measured ones by 13% in the median and were mostly too high, most of all in the magnets Fe and FeSn, at 1.7 and 2.6 times the measured."}, "notes": ["BoltzTraP2 interpolated the bands from 1404 irreducible k-points. The sums over the Fermi surface are at 300 K, without spin–orbit coupling. The plasma frequency is Drude's, unscreened. All electrons are taken to have one mean free path λ, which isn't calculated. Correlations that make electrons heavier are left out."], "values": {"plasma_frequency_eV": 8.5, "rms_fermi_velocity_1e5_m_per_s": 12.1, "resistivity_times_mean_free_path_1e-16_ohm_m2": 8.64, "lowest_plasma_frequency_eV": 8.02, "highest_plasma_frequency_eV": 9.38, "resistivity_times_mean_free_path_along_best_axis_1e-16_ohm_m2": 7.1, "resistivity_times_mean_free_path_along_worst_axis_1e-16_ohm_m2": 9.7}, "structure": {"cell": {"a": 4.259, "c": 21.869}, "sites": [["Au", "3a", 0, 0, 0], ["Bi", "6c", 0, 0, 0.2634], ["Te", "3b", 0, 0, 0.5]], "relaxed_in": "r²SCAN+rVV10", "starting_structure": "a calculated one from the Alexandria database"}, "ground_state": {"method": "r²SCAN+rVV10", "program": "dft", "energy_above_hull_meV_per_atom": 59, "magnetic_order": "none"}, "notes_on_the_results": {"notes": ["The plasma frequency is 8.02 eV in the ab plane and 9.38 along c, with a root mean square of 8.50. On their own k-mesh, these sums have 0.54 states per eV and atom at the Fermi level.", "The resistivity times λ is 9.70 × 10⁻¹⁶ Ω m² in the ab plane and 7.10 along c, with a harmonic mean of 8.64."]}, "run_times": {"this_property": ["r²SCAN+rVV10 single point with band energies, 2 runs (4 atoms, 400 k-points): 13 s (bands at 88 k-points) and 19 s (bands at 213 k-points) on 4 vCPUs (AMD EPYC).", "r²SCAN+rVV10 single point with band energies, 5 runs (4 atoms, 400 k-points): from 7 s (bands at 320 k-points) to 16 s (bands at 1,404 k-points) on 16 vCPUs (AMD EPYC), summing to 49 s.", "BoltzTraP2, band interpolation and Boltzmann transport, 4 runs (4 atoms, 4 bands): from 12 s (512 irreducible k-points) to 18 s (1,404 irreducible k-points) on 4 vCPUs (Intel Xeon), summing to 58 s.", "Together these used 19 vCPU-minutes."]}}